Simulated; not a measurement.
{"formula": "CsSi2BO6", "space_group": "I4_1/acd", "property": "band gap", "method": {"name": "HSE06, without phonons or spin–orbit coupling, but for the values that name the coupling", "program": "dft"}, "structure": {"origin_choice": 2, "cell": {"a": 13.067, "c": 12.917}, "sites": [["Cs", "16f", 0.1234, 0.3734, 0.125], ["Si", "32g", 0.0912, 0.1155, 0.3367], ["B", "16f", 0.3352, 0.5852, 0.125], ["O", "32g", 0.0313, 0.1117, 0.8606], ["O", "32g", 0.1023, 0.1189, 0.2134], ["O", "32g", 0.1487, 0.0239, 0.396]], "relaxed_in": "r²SCAN", "starting_structure": "a measured one from the Crystallography Open Database"}, "values": {"band_gap_eV": 7.17, "gap_type": "direct", "valence_top_at": "Γ", "conduction_bottom_at": "Γ", "least_direct_gap_eV": 7.17, "band_gap_with_spin_orbit_eV": 7.17}, "ground_state": {"method": "r²SCAN", "program": "dft", "energy_above_hull_meV_per_atom": 0, "band_gap_eV": 6.05, "magnetic_order": "none"}, "notes_on_the_results": {"notes": ["Spin–orbit coupling doesn't change the gap in r²SCAN on this structure, and so is taken not to change HSE06's."], "on_the_method": {"known_error": "In our tests on 19 crystals other than halides to which it gave over 6 eV, HSE06 missed the measured gap, mostly an edge of absorption, by 0.65 eV on average, and was usually too narrow."}}, "run_times": {"this_property": ["HSE06 single point with band energies (80 atoms, 4 k-points, bands at 2 k-points): 41 s on 32 vCPUs (AMD EPYC).", "r²SCAN+SOC single point with band energies (80 atoms, 2×2×2 k-mesh, with a search for the band edges over many further k-points): 54 s on 16 vCPUs (AMD EPYC).", "Together these used 36 vCPU-minutes.", "Of these, the runs added for a study of the band edges with spin–orbit coupling (methods run: r²SCAN+SOC) used 14 vCPU-minutes.", "A calculation may also rest on runs that weren't added for it."]}}